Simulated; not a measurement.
{"material": "amorphous Si₉₂Ca₈ oxide", "nominal_atomic_percent": {"Ca": 2.74, "O": 65.75, "Si": 31.51}, "how_its_cells_were_made": "The learned potential PET-MAD-S 1.6 cooled 6 melts of about 100 atoms (starting temperature 4400 to 4500 K) at 96 to 99 K/ps, with its pressure corrected to DFT's, to 45% of their starting temperature, and then to 300 K in a few ps. VASP, in r²SCAN+rVV10 without spin, then relaxed each glass's atoms and volume at 0 K. Springs kept the hot anions from pairing. So fast a quench leaves more disorder than a real glass has, and the composition may really crystallise or unmix.", "cell": "Number 2 of 6. One cell's values scatter about the glass's.", "atoms_in_the_cell": {"Ca": 3, "O": 67, "Si": 32}, "structure": {"method": "A learned potential's quench, last relaxed in r²SCAN+rVV10 by our DFT code.", "cubic_cell_side_angstrom": 11.458, "positions_angstrom": {"Ca": [[8.17, 4.8, 6.08], [3.6, 7.32, 7.84], [8.09, 8.24, 5.77]], "O": [[2.22, 10.81, 7.37], [4.57, 9.12, 1.16], [5.12, 2.66, 0.5], [1.72, 1.35, 8.8], [0.29, 10.43, 9.15], [11.23, 10.02, 2.84], [2.52, 1.76, 0.6], [9.27, 9.36, 4.5], [8.01, 3.45, 3.8], [1.76, 10.29, 4.89], [2.81, 8.15, 6.04], [3.2, 3.66, 5.2], [6.23, 2.8, 5.69], [4.48, 5.91, 5.65], [4.31, 10.75, 5.78], [2.09, 5.58, 6.57], [5.69, 2.68, 3.03], [5.94, 6.43, 8.0], [6.51, 1.16, 7.71], [6.76, 10.18, 6.62], [4.07, 2.07, 7.38], [5.18, 6.74, 3.26], [7.34, 5.42, 9.63], [9.79, 2.46, 6.11], [0.38, 5.87, 2.4], [0.03, 10.3, 0.24], [2.52, 5.73, 3.84], [0.54, 0.81, 1.89], [3.48, 8.92, 3.6], [8.93, 11.19, 2.58], [6.75, 7.68, 1.34], [2.31, 2.42, 3.06], [4.83, 6.01, 0.79], [2.55, 6.59, 10.71], [6.59, 9.93, 2.68], [7.62, 10.73, 9.09], [7.1, 5.3, 2.15], [7.07, 6.32, 5.01], [0.92, 5.98, 8.85], [10.14, 4.91, 5.24], [7.66, 3.0, 1.24], [10.37, 0.3, 4.7], [2.42, 7.48, 1.78], [9.51, 9.42, 10.3], [9.66, 4.61, 1.78], [6.01, 3.73, 8.05], [5.6, 8.35, 5.43], [3.04, 4.2, 0.15], [7.03, 9.84, 0.02], [1.08, 7.88, 4.01], [0.49, 3.39, 1.37], [0.34, 8.04, 10.35], [7.14, 0.83, 4.13], [4.75, 9.1, 7.91], [3.88, 2.28, 9.88], [7.4, 8.12, 9.55], [2.5, 1.21, 5.43], [8.83, 0.16, 6.93], [8.53, 6.74, 7.5], [0.04, 3.98, 7.31], [6.61, 0.7, 1.55], [2.19, 10.14, 1.64], [4.55, 5.22, 9.78], [0.05, 5.54, 11.34], [11.36, 0.6, 7.12], [0.64, 3.04, 4.93], [2.41, 3.84, 8.44]], "Si": [[3.05, 5.26, 5.28], [7.35, 11.36, 2.76], [1.58, 6.74, 2.99], [8.2, 4.14, 2.27], [3.74, 5.57, 11.16], [7.9, 9.54, 10.14], [2.97, 2.33, 8.56], [10.08, 0.85, 6.18], [2.73, 11.13, 5.87], [5.64, 2.39, 7.19], [2.26, 8.76, 4.71], [1.42, 2.13, 1.74], [0.99, 0.04, 8.15], [6.77, 2.41, 4.21], [3.2, 8.93, 2.01], [1.31, 4.82, 7.79], [10.89, 3.67, 5.81], [7.48, 6.8, 8.66], [0.92, 6.53, 10.38], [0.65, 10.67, 1.67], [3.63, 2.7, 11.4], [5.96, 6.39, 1.89], [9.96, 10.52, 3.7], [5.2, 9.56, 6.49], [11.13, 9.54, 10.36], [7.42, 11.29, 7.6], [6.25, 2.26, 1.54], [2.15, 2.55, 4.66], [6.21, 9.19, 1.28], [5.9, 5.06, 8.94], [11.22, 4.83, 1.35], [5.58, 6.83, 4.83]]}}, "density": {"method": "The volume that VASP's r²SCAN+rVV10 gave after the learned potential's quench.", "known_error": "It was 4% from the measured density (root mean square) in 45 oxide glasses and dense films.", "g_per_cm3": 2.31}, "thermal_conductivity": {"method": "Calculated by the harmonic theory of Allen and Feldman, in r²SCAN+rVV10 without spin, by our plane-wave PAW DFT code. That relaxed the cell's atoms again at its volume, to 0.003 eV/Å, and found its force constants by perturbation theory, at 500 eV and Γ. They were interpolated to 4×4×4 wavevectors, with the long-ranged forces of the Born charges. A mode's diffusivity sums its couplings to the others by the heat flux, and we gave that sum's delta function a Gaussian's standard deviation of 1.4 meV, which is four spacings of the lower half of the modes. The modes have Bose–Einstein statistics, and the structure is frozen at every temperature. Anharmonicity, the long free paths of sound waves, any electrons' heat and a film's interfaces are left out.", "known_error": "It usually reads low, and it failed its check on films. For about 55 bulk oxide glasses at room temperature, it gave a median 0.8 of the measured value, and 0.65 to 1.1 for eight in ten. About a quarter of those were measured as diffusivities, which we multiplied by our own heat capacities. For 19 oxide and nitride films the median was 0.8 too, but that range was 0.5 to 1.6, and it predicted the changes between one laboratory's films no better than assuming none. In–Zn and In–Ga–Zn oxides read 0.45 to 0.75, and no oxide of Hf or Zr could be checked. Other temperatures are nearly unchecked, and the cold values can be much lower still, as Si₃N₄'s was at 100 K.", "at_300_k_w_per_m_k": 1.03, "along_x_y_and_z_at_300_k_w_per_m_k": [0.973, 1.11, 1.01], "by_temperature_w_per_m_k": {"100 K": 0.526, "150 K": 0.725, "200 K": 0.861, "250 K": 0.957, "300 K": 1.03, "400 K": 1.12, "500 K": 1.18, "600 K": 1.22}}, "dielectric_response": {"method": "Perturbation theory in r²SCAN+rVV10 by our DFT code, on a shifted 2×2×2 mesh, with the ions' part from the harmonic modes at Γ. One soft mode can dominate that part in a cell.", "known_error": "These weren't themselves checked against measurements. In 356 oxide cells both constants were a median 2% above those of a method in VASP, whose static constant erred by about 25% against measured oxides. That one was 1.6 to 1.8 times too high for five of nine films with much La or Zr, and only 0.4 to 0.6 of the four highest measured constants, those of Nb₂O₅, SrTa₂O₆, LaLuO₃ and a bismuth borate.", "electronic_dielectric_constant": 2.22, "static_dielectric_constant": 4.49, "mean_born_charges_e": {"Ca": 2.27, "O": -1.65, "Si": 3.24}}, "run_times": ["r²SCAN+rVV10 relaxation, perturbation theory with a field and Allen–Feldman sums in our DFT code (102 atoms): 498 s on 16 vCPUs (AMD EPYC)."]}